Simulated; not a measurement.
{"formula": "Rh4AuZnGa2", "space_group": "P4/mmm", "property": "electric field gradients and quadrupole couplings", "method": {"name": "r²SCAN", "program": "dft", "known_error": "These runs use's own PAW data, which differ from the ground state's."}, "notes": ["The gradients are for atoms at rest. Vzz is the tensor's principal value of largest size. A coupling is the size of eQVzz/h, for the isotope's tabulated quadrupole moment Q (Stone, IAEA, INDC(NDS)-0833, 2021). A site's number counts its element's sites in the structure's order.", "Spin–orbit coupling is left out, which can move the gradients at and beside Au. In our tests it moved some heavy elements' by next to nothing, and Bi's in Bi₂Se₃ by over half."], "caution": "Some of these results are doubtful; see the notes after them.", "structure": {"cell": {"a": 4.263, "c": 6.198}, "sites": [["Rh", "4i", 0, 0.5, 0.2633], ["Au", "1a", 0, 0, 0], ["Zn", "1d", 0.5, 0.5, 0.5], ["Ga", "1b", 0, 0, 0.5], ["Ga", "1c", 0.5, 0.5, 0]], "relaxed_in": "r²SCAN", "starting_structure": "a calculated one from the Open Quantum Materials Database"}, "values": {"sites": {"Rh": {"Vzz_1e21_V_per_m2": -1.68, "asymmetry": 0.37}, "Au": {"Vzz_1e21_V_per_m2": -1.45, "asymmetry": 0.0, "Vzz_axis": "along c", "isotope": "197Au", "quadrupole_coupling_size_MHz": 19.2, "highest_NQR_line_MHz": 9.61}, "Zn": {"Vzz_1e21_V_per_m2": -0.14, "asymmetry": 0.0, "isotope": "67Zn", "quadrupole_coupling_size_MHz": 0.405, "highest_NQR_line_MHz": 0.121}, "Ga1": {"Vzz_1e21_V_per_m2": 0.59, "asymmetry": 0.0, "isotope": "69Ga", "quadrupole_coupling_size_MHz": 2.42, "highest_NQR_line_MHz": 1.21}, "Ga2": {"Vzz_1e21_V_per_m2": -0.46, "asymmetry": 0.0, "isotope": "69Ga", "quadrupole_coupling_size_MHz": 1.91, "highest_NQR_line_MHz": 0.953}}}, "ground_state": {"method": "r²SCAN", "program": "dft", "energy_above_hull_meV_per_atom": 109, "magnetic_order": "none"}, "notes_on_the_results": {"notes": ["At Au, a coarser mesh of k-points changes the gradient by 6%.", "By Löwdin's projections in the DFT code, Au's d orbitals hold 9.60 electrons, and dxy + dx²−y² − (dxz + dyz)/2 − dz² is −0.02, with z along the axis of Vzz. These counts move charge from anions to cations, so they compare only between sites with like neighbours, and to about 0.03 electron. A positive imbalance makes Vzz more positive, but uneven p orbitals, which aren't counted, often outweigh it.", "The gradient at Au is less sure than the known error says. Those of linear gold(I) were 11 to 38% too small, and those of square-planar gold(III) up to 1.9 mm/s off, most of all where the measured one is near zero.", "At Rh, Zn, Ga1 and Ga2, a coarser mesh of k-points may change the gradient by up to a quarter, or by 0.04 × 10²¹ V/m² where it is small."]}, "run_times": {"this_property": ["r²SCAN single point with electric field gradients (8 atoms, 3,528 k-points): 81 s on 4 vCPUs (Intel Xeon).", "r²SCAN single point with electric field gradients on a coarser k-mesh as a check (8 atoms, 1,694 k-points): 58 s on 4 vCPUs (Intel Xeon).", "r²SCAN single point (8 atoms, 768 k-points): 17 s on 4 vCPUs (AMD EPYC).", "Together these used 10 vCPU-minutes."]}}